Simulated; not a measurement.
{"formula": "Ba6NiPtAu2", "space_group": "R3", "property": "plasma frequency and Fermi velocity", "method": {"name": "r²SCAN", "program": "The DFT code and BoltzTraP2 26.3.1", "known_error": "In our tests on 28 metals, its plasma frequencies missed the measured ones by 13% in the median and were mostly too high, most of all in the magnets Fe and FeSn, at 1.7 and 2.6 times the measured."}, "notes": ["BoltzTraP2 interpolated the bands from 5727 irreducible k-points. The sums over the Fermi surface are at 300 K, without spin–orbit coupling. The plasma frequency is Drude's, unscreened. All electrons are taken to have one mean free path λ, which isn't calculated. Correlations that make electrons heavier are left out."], "values": {"plasma_frequency_eV": 1.63, "rms_fermi_velocity_1e5_m_per_s": 3.05, "resistivity_times_mean_free_path_1e-16_ohm_m2": 60.8, "lowest_plasma_frequency_eV": 1.57, "highest_plasma_frequency_eV": 1.73, "resistivity_times_mean_free_path_along_best_axis_1e-16_ohm_m2": 55.9, "resistivity_times_mean_free_path_along_worst_axis_1e-16_ohm_m2": 63.5}, "structure": {"cell": {"a": 7.997, "c": 22.218}, "sites": [["Ba", "9b", 0.0061, 0.3646, 0], ["Ba", "9b", 0.0072, 0.6422, 0.4998], ["Ni", "3a", 0, 0, 0.7462], ["Pt", "3a", 0, 0, 0.2459], ["Au", "3a", 0, 0, 0.4293], ["Au", "3a", 0, 0, 0.9288]], "relaxed_in": "r²SCAN", "starting_structure": "a calculated one from the Alexandria database"}, "ground_state": {"method": "r²SCAN", "program": "dft", "energy_above_hull_meV_per_atom": 93, "magnetic_order": "none"}, "notes_on_the_results": {"notes": ["The plasma frequency is 1.57 eV in the ab plane and 1.73 along c, with a root mean square of 1.63. On their own k-mesh, these sums have 0.45 states per eV and atom at the Fermi level.", "The resistivity times λ is 63.5 × 10⁻¹⁶ Ω m² in the ab plane and 55.9 along c, with a harmonic mean of 60.8."]}, "run_times": {"this_property": ["r²SCAN single point with band energies, 16 runs (10 atoms, 5×5×5 k-mesh): from 15 s (bands at 40 k-points) to 1.8 min (bands at 1,145 k-points) on 16 vCPUs, summing to 15 min.", "BoltzTraP2, band interpolation and Boltzmann transport, 5 runs (10 atoms, 6 bands): from 2 s (40 irreducible k-points) to 19 s (2,036 irreducible k-points) on 4 vCPUs (AMD EPYC), summing to 32 s.", "BoltzTraP2, band interpolation and Boltzmann transport (10 atoms, 6 bands, 5,727 irreducible k-points): 85 s on 32 vCPUs (Intel Xeon).", "Together these used 4.9 vCPU-hours."]}}